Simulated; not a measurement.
{"formula": "PdPt2As", "space_group": "Cmcm", "property": "optical response and colour of a metal", "method": {"name": "r²SCAN", "program": "dft", "known_error": "In our tests on 21 metals, its reflectance near 633 nm missed the measured one by 4 percentage points in the median, but by 19 to 28 in copper, TiN and AuAl₂, and in an earlier test by 38 in VN."}, "notes": ["The spectrum is that of independent particles, without local fields or spin–orbit coupling. The free electrons' damping isn't calculated, but taken as 0.1 eV. The transitions between bands are smeared by 0.1 eV, and their lifetimes, which would smooth peaks and dips, are left out.", "A reflectance is a flat surface's at normal incidence, and the colour is that of its mirror reflection in daylight. They and ε are means over polarisations. The film is free-standing and has that mean ε, and the sunlight is AM1.5G. The sphere is far smaller than the wavelength, and a value for a range is a mean over photon energy.", "The lowest plasmon is taken as the first energy at which ε₁ rises through zero with an ε₂ under 2, or under 5 if that zero is sharp. The strongest peak of energy loss can lie far higher. Over 8 eV ε₁ often grazes zero, so the plasmon can be many eV wide, and another zero could have counted. Its energy hasn't been tested against measurement."], "structure": {"cell": {"a": 3.699, "b": 10.219, "c": 6.801}, "sites": [["Pd", "4c", 0, 0.0297, 0.25], ["Pt", "8f", 0, 0.3659, 0.0167], ["As", "4c", 0, 0.7927, 0.25]], "relaxed_in": "r²SCAN", "starting_structure": "a calculated one from the Alexandria database"}, "values": {"unscreened_plasma_energy_of_free_electrons_eV": 4.85, "least_unscreened_plasma_energy_over_polarisations_eV": 4.16, "polarisation_of_plasmon_and_onset": "along c", "lowest_plasmon_eV": 14.92, "interband_onset_eV": null, "reflectance_percent": {"450 nm": 52, "550 nm": 54, "633 nm": 58, "650 nm": 58}, "permittivity_at_633_nm": {"ε1": -2.4, "ε2": 23}, "interband_ε2": {"0.5 eV": 21, "0.75 eV": 32, "1 eV": 34, "1.25 eV": 32, "1.5 eV": 28, "2 eV": 22, "3 eV": 14, "5 eV": 8.3}, "plasmonic_quality_−ε1/ε2_at_633_nm": 0.1, "colour_CIELAB": {"L*": 79, "a*": 2, "b*": 3, "C*": 3}, "sunlight_absorbed_by_an_opaque_piece_percent": 41, "daylight_through_a_10_nm_film_percent": 22, "width_of_hyperbolic_range_eV": 0.0, "absorption_of_a_small_sphere_in_water_um2_per_um3": {"400 to 700 nm": 14, "700 to 1350 nm": 4.6}, "mean_interband_ε2_from_800_to_2500_nm": 31}, "ground_state": {"method": "r²SCAN", "program": "dft", "energy_above_hull_meV_per_atom": 58, "magnetic_order": "none"}, "notes_on_the_results": {"notes": ["The free electrons' plasma energy is 4.85 eV (5.1 along a, 4.2 along b and 5.2 along c). The plasmon is given for light polarised along c, where the crystal conducts best. That polarisation's ε₁ first rises through zero at 0.68 eV, but with an ε₂ of 41 that is too damped to count as a plasmon. The lowest zero that is sharp, or has little loss, is the plasmon at 14.92 eV.", "Up to 8 eV, the mean ε₂ of the transitions between bands has a local peak of 35 at 0.9 eV. For light polarised along c, the ε₂ of the transitions between bands is already over 1 at 0.3 eV, the lowest energy that is looked at, so no onset is given. A clear window, in which it stays under 1 just above the plasmon, is looked for only where the plasmon lies under 5 eV.", "At 633 nm, depending on the polarisation, it reflects 55% along a, 59% along b and 60% along c, a contrast of 5 points.", "The absorption of a small sphere of it in water has no strong, clear peak between 0.5 and 5 eV, but rises to 59 μm² per μm³ by 5 eV. The sphere's plasmon needs ε₁ near −3.5 and a small ε₂.", "From 0.68 eV to 1.84 eV, ε₁ is negative for one polarisation and positive for another, and that is the widest of several such stretches. But to count as hyperbolic it has to be larger in size than ε₂ in both, and no such range is 0.05 eV wide. Within that stretch it comes nearest at 0.84 eV, where ε is −8.6 + 29i along a, 9.4 + 33i along b and −2.1 + 58i along c."]}, "run_times": {"this_property": ["r²SCAN single point with independent-particle optics (8 atoms, 540 k-points, 270-point k-mesh for the optics, 140 bands, k·p interpolation between the k-points): 61 s on 4 vCPUs (AMD EPYC)."]}}